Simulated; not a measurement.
{"formula": "PbZrO3", "space_group": "Cm", "property": "spin–orbit splittings at the band edges", "method": {"name": "r²SCAN with spin–orbit coupling", "program": "dft", "known_error": "In our tests on 11 semiconductors with no atom heavier than tellurium, r²SCAN's split-off energies were typically 5% under the measured ones (in Carrier and Wei, arXiv:cond-mat/0403409), while its gaps are usually too narrow, and its spin splittings have had only one test against measurement (Sakano et al., arXiv:1205.3005)."}, "notes": ["The bands, and so the gap, were made self-consistent with spin–orbit coupling, with no atom moved.", "Coordinates of k are in the reciprocal axes of the conventional cell.", "The remaining notes are on the crystal's structure and ground state.", "The gap in r²SCAN is typically 20 to 30% too narrow, by our tests.", "With spin–orbit coupling a gap in r²SCAN is usually too narrow, so it needn't be nearer the real one than the gap without."], "values": {"r²SCAN_gap_without_the_coupling_eV": 3.09, "r²SCAN_gap_with_the_coupling_eV": 2.83, "valence_top_at": "near k = (0, 0.98, 0)", "conduction_bottom_at": "near k = (0, 0.98, 0)", "valence_spin_splitting_meV": 11, "valence_spin_splitting_coefficient_α_eV_Å": 0.36, "conduction_spin_splitting_meV": 24, "conduction_spin_splitting_coefficient_α_eV_Å": 0.38}, "structure": {"cell": {"a": 8.39, "b": 8.267, "c": 4.203, "beta": 90.6}, "sites": [["Pb", "2a", 0, 0, 0], ["Pb", "2a", 0.4837, 0, 0.9485], ["Zr", "4b", 0.2133, 0.2505, 0.5209], ["O", "2a", 0.1613, 0, 0.5526], ["O", "2a", 0.7129, 0, 0.5795], ["O", "4b", 0.1873, 0.233, 0.0392], ["O", "4b", 0.4516, 0.2193, 0.5635]], "relaxed_in": "r²SCAN", "starting_structure": "a calculated one from the Materials Project"}, "ground_state": {"method": "r²SCAN", "program": "dft", "energy_above_hull_meV_per_atom": 38, "magnetic_order": "none"}, "notes_on_the_results": {"notes": ["Without the coupling, neither edge is a threefold level that lies clear of the other bands, so no split-off energy is given.", "Spins at the valence edge: the band's two branches lie 11 meV apart. The edge lies 0.016 Å⁻¹ from the zone-boundary point k = (1, 0, 0), where time reversal makes them meet, and 3.2 meV higher than the band there. Near that point they part by 2αk, with a linear coefficient α of 0.36 eV Å along [0 1 0], 0.13 roughly along [1 0 3], and next to nothing at right angles to both. The spins mix Rashba's pattern with Dresselhaus's. Their component along any one axis makes up at most 89% of their squared length, with each direction of k weighted by its splitting squared. Rashba's pattern makes up 80% of the spins' squared length, with the same weights.", "Spins at the conduction edge: the band's two branches lie 24 meV apart. The edge lies 0.032 Å⁻¹ from the zone-boundary point k = (1, 0, 0), where time reversal makes them meet, and 4.6 meV lower than the band there. Near that point they part by 2αk, with a linear coefficient α of 0.38 eV Å roughly across [1 0 1] and next to nothing along it. The spins circle round the point at right angles to k, in Rashba's pattern. Their component along any one axis makes up at most 54% of their squared length, with each direction of k weighted by its splitting squared. Rashba's pattern makes up 97% of the spins' squared length, with the same weights.", "The remaining notes are on the crystal's structure and ground state.", "The crystal's relaxation began in space group Pm with 20 atoms in the primitive cell, and ended within 0.03 Å of the higher symmetry of space group Cm."]}, "run_times": {"this_property": ["r²SCAN+SOC single point with band energies (10 atoms, 64 k-points, with a search for the band edges over many further k-points): 31 s on 16 vCPUs (AMD EPYC)."]}}